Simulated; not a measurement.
{"formula": "Fr3CoF6", "space_group": "P-1", "property": "relaxed structure and formation energy", "method": {"name": "r²SCAN+U (U = 2.3 eV on Co)", "program": "dft", "known_error": "On oxides and halides with a U in our tests, it missed measured formation enthalpies by 0.03 eV per atom and volumes by 1% on average."}, "notes": ["DFT took every step of the relaxation. No distortion of lower symmetry was looked for, except any that an order of spins or orbitals brings, so the crystal may be unstable against one.", "The values with spin–orbit coupling rest on a further run, with no atom moved and the spins started along c. All the others leave it out.", "The hull is built from a list of measured and predicted phases of these elements, in the same method. Most of those were relaxed by a learned potential and then loosely by DFT, which in a few left the potential's cell as it was.", "The energies of the metals with a U, and of O₂, F₂ and Cl₂, each have a shift that is fitted to measured formation enthalpies.", "In our tests on fluorides of Cr and Co, the method favoured the metal's higher valence by about 0.2 eV per metal atom, which bears on the energy above the hull.", "A label such as Fr1 counts that element's sites, in the structure's order.", "The formation energy is relative to bcc Fr (a calculated form, as the solid has never been made), Co's fitted energy and F₂'s fitted energy.", "Nearly all the compounds of Fr from which the hull is built are copies of like elements' compounds, so a missing competing phase is likelier than usual.", "Francium has no stable isotope, so this crystal is radioactive.", "Its gap is called direct or indirect in the zone of the magnetic cell, which is twice as large as the crystal's primitive cell and folds its bands.", "In our tests on five chlorides and bromides, the gap in r²SCAN with a U was up to 1.5 eV too narrow. We have tested no fluoride, whose gap may be several eV too narrow.", "r²SCAN+U can choose the wrong magnetic order, or give one to a crystal that really has none.", "With a U, an order of the d orbitals can distort a crystal far more than it really does."], "caution": "Some of these results are doubtful; see the notes after them.", "values": {"formation_energy_eV_per_atom": -2.671, "energy_above_hull_meV_per_atom": 0, "band_gap_eV": 2.57, "gap_is_direct": false, "least_direct_gap_eV": 2.59, "density_g_per_cm3": 6.35, "volume_Å3_per_atom": 22.03, "magnetic_order": "antiferromagnetic", "kind_of_order_is_decided_in_this_method": true, "net_moment_μB_per_formula_unit": 0.0, "formation_energy_with_spin_orbit_eV_per_atom": -2.672, "band_gap_with_spin_orbit_eV": 2.54, "dimensions_of_bonding": 3, "is_polar": false, "nearest_neighbours_Å": {"Co–F": 1.9, "Fr–F": 2.92}, "neighbours": {"Fr1": "6 F (4 at 2.92 and 2 at 2.93 Å) [FrF₆ octahedron, angles 85 to 95°]", "Fr2": "12 F at 3.13 to 3.86 Å", "Co": "6 F (2 at 1.90, 2 at 1.93 and 2 at 1.96 Å) [CoF₆ octahedron]", "F1": "1 Co at 1.93 Å and 5 Fr (3 at 2.92 to 3.17 and 2 at 3.63 to 3.81 Å)", "F2": "1 Co at 1.96 Å and 5 Fr at 2.92 to 3.82 Å", "F3": "1 Co at 1.90 Å and 4 Fr at 2.93 to 3.46 Å"}, "lowest_mixture_of_other_formulas": [{"formula": "Fr2CoF5", "space_group": "P4/mmm", "share_of_atoms": 0.8, "formation_energy_eV_per_atom": -2.627, "structure_is_by_analogy": true}, {"formula": "FrF", "space_group": "Fm-3m", "share_of_atoms": 0.2, "formation_energy_eV_per_atom": -2.771, "structure_is_by_analogy": true}], "energy_above_that_mixture_meV_per_atom": -15}, "structure": {"cell": {"a": 6.636, "b": 6.681, "c": 6.842, "alpha": 61.03, "beta": 61.92, "gamma": 60.67}, "sites": [["Fr", "1a", 0, 0, 0], ["Fr", "2i", 0.251, 0.2445, 0.2621], ["Co", "1h", 0.5, 0.5, 0.5], ["F", "2i", 0.2625, 0.3387, 0.6621], ["F", "2i", 0.2834, 0.7405, 0.6614], ["F", "2i", 0.3647, 0.7042, 0.2484]], "relaxed_in": "r²SCAN+U (U = 2.3 eV on Co)", "before_relaxation": {"source": "a guess, made by putting other elements into another crystal's structure, with its cell estimated from like compounds, by learned potentials and a fit to DFT's volumes", "space_group": "C2/m", "cell": {"a": 11.526, "b": 6.6, "c": 6.791, "beta": 125.07}, "sites": [["Fr", "2a", 0, 0, 0], ["Fr", "4i", 0.2457, 0, 0.7433], ["Co", "2d", 0, 0.5, 0.5], ["F", "4i", 0.3025, 0, 0.257], ["F", "8j", 0.0252, 0.2972, 0.3301]]}}, "notes_on_the_results": {"notes": ["The lowest orders that were compared lie within 1 meV per magnetic atom of each other, so in this method the crystal would order only below about 10 K, if at all, unless other pairs of spins couple more strongly.", "The crystal's relaxation began in space group C2/m with 10 atoms in the primitive cell, and didn't keep that symmetry.", "Another structure of this formula, one built by analogy with a form of Cs₃CoF₆, in space group Fm-3m, lies 3 meV per atom above the crystal, which counts as a tie, and has nearly the same volume.", "Occupations of the d shells' natural orbitals, out of 1 for each spin, with U = 2.3 eV on Co: Co, majority 1.00 × 3, 0.99 × 2 and minority 1.00, 0.29, 0.23, 0.10 × 2.", "The electrons with a U may settle in several states, and this is the lowest that a search found in this cell. The orbitals with a U have less symmetry than the starting structure, and the atoms were free to follow."]}, "run_times": {"relaxation_and_ground_state": ["r²SCAN+U single point, 10 runs: from 11 s (10 atoms, 48 k-points, light settings) to 4.0 min (10 atoms, 5×5×5 k-mesh, spin-polarised, light settings) on 4 vCPUs (Intel Xeon), summing to 13 min.", "r²SCAN+U single point, 10 runs (spin-polarised, light settings): from 16 s (20 atoms, 18 k-points) to 2.1 min (20 atoms, 64 k-points) on 16 vCPUs (Intel Xeon), summing to 8.8 min.", "r²SCAN+U search for the lowest filling of the orbitals, 3 runs (spin-polarised, light settings): from 54 s (20 atoms, 12 k-points) to 4.3 min (10 atoms, 16 k-points) on 4 vCPUs (Intel Xeon), summing to 9.6 min.", "r²SCAN+U relaxation, 2 runs (10 atoms, 48 k-points): 2.0 min (7 steps) and 3.2 min (12 steps) on 4 vCPUs (Intel Xeon).", "r²SCAN+U relaxation, 6 runs: from 29 s (10 atoms, 192 k-points, 2 steps) to 3.7 min (10 atoms, 6×6×6 k-mesh, spin-polarised, 2 steps) on 16 vCPUs (Intel Xeon), summing to 12 min.", "r²SCAN+U relaxation, unconverged, 2 runs (spin-polarised, 30 steps): 11 min (10 atoms, 48 k-points) and 14 min (20 atoms, 24 k-points) on 16 vCPUs (Intel Xeon).", "r²SCAN+U single point with band energies, 3 runs (20 atoms, spin-polarised): from 37 s (18 k-points, bands at 12 k-points) to 2.2 min (108 k-points, bands at 112 k-points) on 16 vCPUs (Intel Xeon), summing to 4.4 min.", "r²SCAN+U+SOC single point with band energies (20 atoms, 18 k-points, bands at 12 k-points): 12 min on 16 vCPUs (Intel Xeon).", "Together these used 18 vCPU-hours."]}}